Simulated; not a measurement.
{"formula": "Ti(SeO3)2", "space_group": "P2_1/c", "property": "infrared spectrum", "method": {"name": "r²SCAN, from the harmonic vibrations at Γ and the Born charges", "program": "dft", "known_error": "In our tests of r²SCAN on 200 measured infrared and Raman lines of 41 crystals, half of the frequencies were within 1.6% and nine in ten within 7%, soft ones worst, but no intensity was compared with a measurement."}, "notes": ["By symmetry, the optical modes are 12Ag + 12Bg, seen in Raman spectra alone; and 14Au + 13Bu, seen in infrared spectra alone.", "The lines are at their harmonic, transverse frequencies. Stability away from Γ wasn't calculated. Intensities are areas, averaged over directions and for a mole of the formula as it's written. A relative one has the largest as 100, and is null where symmetry forbids the line. Brackets give the direction of the field that is absorbed. Only the main shares of the kinetic energy are given. A line with no motion named may still stretch bonds.", "The remaining notes are on the crystal's structure and ground state.", "The gap in r²SCAN is typically 20 to 30% too narrow, by our tests."], "values": {"infrared_active_lines": 27, "strongest_line_cm-1": 626, "its_intensity_km_per_mol": 2293, "total_intensity_km_per_mol": 13930, "highest_polar_longitudinal_frequency_cm-1": 913, "lines": [{"frequency_cm-1": 32, "symmetry": "Au (∥ b)", "relative_intensity": 1, "raman_active": false, "kinetic_energy": "O 55%, Se 26%, Ti 19%", "motion": "turns SeO₃ groups"}, {"frequency_cm-1": 50, "symmetry": "Ag", "relative_intensity": null, "raman_active": true, "kinetic_energy": "Se 62%, O 38%", "motion": "shifts SeO₃ groups"}, {"frequency_cm-1": 63, "symmetry": "Bg", "relative_intensity": null, "raman_active": true, "kinetic_energy": "O 91%", "motion": "turns SeO₃ groups"}, {"frequency_cm-1": 89, "symmetry": "Bu (⊥ b)", "relative_intensity": 6, "raman_active": false, "kinetic_energy": "Se 63%, O 26%", "motion": "shifts SeO₃ groups"}, {"frequency_cm-1": 96, "symmetry": "Au (∥ b)", "relative_intensity": 2, "raman_active": false, "kinetic_energy": "Se 64%, O 25%", "motion": "shifts SeO₃ groups"}, {"frequency_cm-1": 103, "symmetry": "Ag", "relative_intensity": null, "raman_active": true, "kinetic_energy": "O 70%, Se 30%"}, {"frequency_cm-1": 116, "symmetry": "Bg", "relative_intensity": null, "raman_active": true, "kinetic_energy": "O 58%, Se 42%"}, {"frequency_cm-1": 132, "symmetry": "Au (∥ b)", "relative_intensity": 1, "raman_active": false, "kinetic_energy": "O 55%, Se 43%", "motion": "shifts SeO₃ groups"}, {"frequency_cm-1": 156, "symmetry": "Bg", "relative_intensity": null, "raman_active": true, "kinetic_energy": "Se 68%, O 32%", "motion": "shifts SeO₃ groups"}, {"frequency_cm-1": 166, "symmetry": "Bu (⊥ b)", "relative_intensity": 4, "raman_active": false, "kinetic_energy": "O 92%", "motion": "turns SeO₃ groups"}, {"frequency_cm-1": 174, "symmetry": "Bg", "relative_intensity": null, "raman_active": true, "kinetic_energy": "Se 63%, O 37%", "motion": "shifts SeO₃ groups"}, {"frequency_cm-1": 176, "symmetry": "Ag", "relative_intensity": null, "raman_active": true, "kinetic_energy": "Se 71%, O 29%", "motion": "shifts SeO₃ groups"}, {"frequency_cm-1": 183, "symmetry": "Bu (⊥ b)", "relative_intensity": 40, "raman_active": false, "kinetic_energy": "O 52%, Ti 31%, Se 17%"}, {"frequency_cm-1": 190, "symmetry": "Au (∥ b)", "relative_intensity": 0, "raman_active": false, "kinetic_energy": "O 65%, Ti 31%", "motion": "turns SeO₃ groups"}, {"frequency_cm-1": 217, "symmetry": "Ag", "relative_intensity": null, "raman_active": true, "kinetic_energy": "O 77%, Se 23%"}, {"frequency_cm-1": 229, "symmetry": "Bu (⊥ b)", "relative_intensity": 17, "raman_active": false, "kinetic_energy": "Ti 53%, O 43%"}, {"frequency_cm-1": 241, "symmetry": "Au (∥ b)", "relative_intensity": 30, "raman_active": false, "kinetic_energy": "Ti 59%, O 38%"}, {"frequency_cm-1": 261, "symmetry": "Bg", "relative_intensity": null, "raman_active": true, "kinetic_energy": "O 72%, Se 28%", "motion": "turns SeO₃ groups"}, {"frequency_cm-1": 262, "symmetry": "Au (∥ b)", "relative_intensity": 21, "raman_active": false, "kinetic_energy": "O 57%, Ti 33%"}, {"frequency_cm-1": 266, "symmetry": "Bu (⊥ b)", "relative_intensity": 47, "raman_active": false, "kinetic_energy": "O 73%, Ti 27%"}, {"frequency_cm-1": 280, "symmetry": "Au (∥ b)", "relative_intensity": 26, "raman_active": false, "kinetic_energy": "O 88%"}, {"frequency_cm-1": 285, "symmetry": "Ag", "relative_intensity": null, "raman_active": true, "kinetic_energy": "O 71%, Se 29%", "motion": "turns SeO₃ groups"}, {"frequency_cm-1": 304, "symmetry": "Bu (⊥ b)", "relative_intensity": 0, "raman_active": false, "kinetic_energy": "O 64%, Ti 27%", "motion": "turns SeO₃ groups"}, {"frequency_cm-1": 314, "symmetry": "Ag", "relative_intensity": null, "raman_active": true, "kinetic_energy": "O 92%", "motion": "turns SeO₃ groups"}, {"frequency_cm-1": 327, "symmetry": "Bu (⊥ b)", "relative_intensity": 48, "raman_active": false, "kinetic_energy": "O 77%", "motion": "bends SeO₃ groups"}, {"frequency_cm-1": 334, "symmetry": "Ag", "relative_intensity": null, "raman_active": true, "kinetic_energy": "O 81%, Se 19%", "motion": "bends SeO₃ groups"}, {"frequency_cm-1": 337, "symmetry": "Bg", "relative_intensity": null, "raman_active": true, "kinetic_energy": "O 78%, Se 22%"}, {"frequency_cm-1": 354, "symmetry": "Au (∥ b)", "relative_intensity": 23, "raman_active": false, "kinetic_energy": "Ti 47%, O 38%, Se 15%", "motion": "stretches Ti–O"}, {"frequency_cm-1": 359, "symmetry": "Bu (⊥ b)", "relative_intensity": 34, "raman_active": false, "kinetic_energy": "O 43%, Ti 41%, Se 17%"}, {"frequency_cm-1": 367, "symmetry": "Au (∥ b)", "relative_intensity": 0, "raman_active": false, "kinetic_energy": "O 78%", "motion": "bends SeO₃ groups"}, {"frequency_cm-1": 386, "symmetry": "Bg", "relative_intensity": null, "raman_active": true, "kinetic_energy": "O 83%, Se 17%", "motion": "bends SeO₃ groups"}, {"frequency_cm-1": 402, "symmetry": "Ag", "relative_intensity": null, "raman_active": true, "kinetic_energy": "O 94%", "motion": "bends SeO₃ groups"}, {"frequency_cm-1": 403, "symmetry": "Bg", "relative_intensity": null, "raman_active": true, "kinetic_energy": "O 98%", "motion": "bends SeO₃ groups"}, {"frequency_cm-1": 413, "symmetry": "Bu (⊥ b)", "relative_intensity": 15, "raman_active": false, "kinetic_energy": "O 58%, Ti 28%", "motion": "bends SeO₃ groups"}, {"frequency_cm-1": 414, "symmetry": "Au (∥ b)", "relative_intensity": 14, "raman_active": false, "kinetic_energy": "O 59%, Ti 36%", "motion": "stretches Ti–O"}, {"frequency_cm-1": 482, "symmetry": "Ag", "relative_intensity": null, "raman_active": true, "kinetic_energy": "O 81%, Se 19%", "motion": "bends SeO₃ groups"}, {"frequency_cm-1": 511, "symmetry": "Bg", "relative_intensity": null, "raman_active": true, "kinetic_energy": "O 85%, Se 15%", "motion": "bends SeO₃ groups"}, {"frequency_cm-1": 513, "symmetry": "Au (∥ b)", "relative_intensity": 14, "raman_active": false, "kinetic_energy": "O 61%, Se 20%, Ti 19%", "motion": "bends SeO₃ groups"}, {"frequency_cm-1": 526, "symmetry": "Bu (⊥ b)", "relative_intensity": 21, "raman_active": false, "kinetic_energy": "O 61%, Ti 23%, Se 16%", "motion": "bends SeO₃ groups"}, {"frequency_cm-1": 626, "symmetry": "Au (∥ b)", "relative_intensity": 100, "raman_active": false, "kinetic_energy": "O 78%, Se 18%", "motion": "stretches Se–O antisymmetrically"}, {"frequency_cm-1": 646, "symmetry": "Bu (⊥ b)", "relative_intensity": 76, "raman_active": false, "kinetic_energy": "O 78%, Se 18%", "motion": "stretches Se–O antisymmetrically"}, {"frequency_cm-1": 667, "symmetry": "Ag", "relative_intensity": null, "raman_active": true, "kinetic_energy": "O 86%", "motion": "stretches Se–O antisymmetrically"}, {"frequency_cm-1": 676, "symmetry": "Au (∥ b)", "relative_intensity": 2, "raman_active": false, "kinetic_energy": "O 80%, Se 17%", "motion": "stretches Se–O antisymmetrically"}, {"frequency_cm-1": 677, "symmetry": "Bg", "relative_intensity": null, "raman_active": true, "kinetic_energy": "O 83%, Se 17%", "motion": "stretches Se–O antisymmetrically"}, {"frequency_cm-1": 688, "symmetry": "Ag", "relative_intensity": null, "raman_active": true, "kinetic_energy": "O 87%", "motion": "stretches Se–O antisymmetrically"}, {"frequency_cm-1": 696, "symmetry": "Bu (⊥ b)", "relative_intensity": 45, "raman_active": false, "kinetic_energy": "O 81%, Se 16%", "motion": "stretches Se–O antisymmetrically"}, {"frequency_cm-1": 858, "symmetry": "Au (∥ b)", "relative_intensity": 2, "raman_active": false, "kinetic_energy": "O 91%", "motion": "stretches Se–O symmetrically"}, {"frequency_cm-1": 864, "symmetry": "Bu (⊥ b)", "relative_intensity": 14, "raman_active": false, "kinetic_energy": "O 91%", "motion": "stretches Se–O symmetrically"}, {"frequency_cm-1": 871, "symmetry": "Bg", "relative_intensity": null, "raman_active": true, "kinetic_energy": "O 93%", "motion": "stretches Se–O symmetrically"}, {"frequency_cm-1": 896, "symmetry": "Bg", "relative_intensity": null, "raman_active": true, "kinetic_energy": "O 90%", "motion": "stretches Se–O antisymmetrically"}, {"frequency_cm-1": 916, "symmetry": "Ag", "relative_intensity": null, "raman_active": true, "kinetic_energy": "O 94%", "motion": "stretches Se–O symmetrically"}]}, "structure": {"cell": {"a": 4.772, "b": 8.333, "c": 6.846, "beta": 110.92}, "sites": [["Ti", "2a", 0, 0, 0], ["Se", "4e", 0.3655, 0.1419, 0.6786], ["O", "4e", 0.1003, 0.053, 0.7526], ["O", "4e", 0.26, 0.1615, 0.1715], ["O", "4e", 0.3342, 0.6538, 0.5931]], "relaxed_in": "r²SCAN", "starting_structure": "a measured one from the Crystallography Open Database"}, "ground_state": {"method": "r²SCAN", "program": "dft", "energy_above_hull_meV_per_atom": 0, "magnetic_order": "none"}, "notes_on_the_results": {"notes": ["The Born charges, as means over directions and each element's atoms, are 6.78 for Ti, 3.58 for Se and −2.32 for O."]}, "run_times": {"this_property": ["r²SCAN DFPT Γ-point phonons, permittivity and Born charges with their ground state (18 atoms, 60 k-points, further k-points of its own for the field's response): 32 s on 16 vCPUs (AMD EPYC)."]}}